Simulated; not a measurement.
{"formula": "BaCa2ZnF8", "space_group": "P-1", "property": "refractive index and optical absorption", "method": {"name": "r²SCAN by independent particles, moved to HSE06's gap, without excitons, local fields, phonons or spin–orbit coupling", "program": "dft", "known_error": "In our tests on 54 crystals with direct gaps over 1.2 eV, it missed the refractive index measured below the gap by 3% on average, while Abbe numbers were about a quarter too high, and absorption near the edge was often only half the measured."}, "notes": ["The onsets rest on HSE06's gap, which is too narrow in such halides, and leave out excitons, which lower a real edge and so take back part of that error. In our tests on five, that gap lay from 1.5 eV under the measured edge of absorption to 0.3 above it.", "The remaining notes are on the crystal's structure and ground state.", "The gap of a halide in r²SCAN is typically 25 to 35% too narrow, by our tests."], "values": {"refractive_index_at_long_wavelengths": 1.48, "electronic_permittivity": 2.19, "refractive_index_at_589_nm": 1.49, "refractive_index_at_589_nm_by_polarisation": {"at 25° from a": 1.48, "at 28° from b": 1.48, "at 15° from c": 1.49}, "birefringence_at_long_wavelengths": 0.014, "birefringence_at_589_nm": 0.014, "abbe_number": 95, "onset_of_direct_absorption_at_1_per_μm_eV": 8.4, "onset_above_band_gap_eV": 0.95, "onset_of_direct_absorption_at_10_per_μm_eV": 9.04, "direct_absorption_at_589_nm_per_μm": 0, "efficiency_of_an_ideal_solar_cell_0.5_μm_thick_by_direct_absorption_percent": 0.0}, "structure": {"cell": {"a": 4.345, "b": 5.444, "c": 7.574, "alpha": 90.92, "beta": 85.96, "gamma": 87.83}, "sites": [["Ba", "1a", 0, 0, 0], ["Ca", "2i", 0.4488, 0.5117, 0.2677], ["Zn", "1b", 0, 0, 0.5], ["F", "2i", 0.0657, 0.3111, 0.7292], ["F", "2i", 0.1638, 0.171, 0.297], ["F", "2i", 0.3577, 0.7486, 0.5141], ["F", "2i", 0.4911, 0.7294, 1.0036]], "relaxed_in": "r²SCAN", "starting_structure": "a calculated one from the Alexandria database"}, "ground_state": {"method": "r²SCAN", "program": "dft", "energy_above_hull_meV_per_atom": 115, "magnetic_order": "none"}, "notes_on_the_results": {"notes": ["Every transition is moved up by 1.69 eV, which makes the least direct gap 7.68 eV, as in HSE06. The band gap in HSE06 is 7.45 eV, and without phonons nothing is absorbed between the two.", "The transition across r²SCAN's least direct gap, at Γ, is forbidden or nearly so: its Kane energy 2|p|²/m is under 0.01 eV. The first transition at that point whose mean Kane energy is 1 eV or more lies 0.71 eV higher.", "Direct absorption that is under 1 per μm, but can still matter in a thick piece, begins at the least direct gap of 7.68 eV.", "Some polarisation reaches 1 per μm at 8.29 eV, and at 8.64 eV all of them do, a spread of 0.35 eV. The first polarisation lies at 44° from b and the last at 45° from b, 59° apart.", "Up to 15 eV, the mean ε₂, smoothed by 0.1 eV, has a peak of 2.8 at 12.9 eV."]}, "run_times": {"this_property": ["HSE06 single point with band energies (12 atoms, 32 k-points, bands at 4 k-points): 11 s on 16 vCPUs (AMD EPYC).", "r²SCAN single point with independent-particle optics (12 atoms, 96 k-points, 105 bands, k·p interpolation between the k-points): 81 s on 4 vCPUs (AMD EPYC).", "r²SCAN single point with independent-particle optics (12 atoms, 96 k-points, 1 k-point for the optics, 41 empty bands): 24 s on 4 vCPUs (AMD EPYC).", "Together these used 9.9 vCPU-minutes."]}}